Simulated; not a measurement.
{"formula": "C28H22Ag2Cl2O8", "space_group": "P-1", "property": "orbital make-up of the electronic states", "method": {"name": "r²SCAN+rVV10, with Löwdin's projections of the states", "program": "our DFT code", "known_error": "In our tests on 61 crystals, our DFT code and VASP agreed within 0.05 eV on a centre and 1 point on a share nine times in ten, but another choice of orbitals often changes a share by 10 to 60% of itself, and typically moves a centre by 0.1 eV, or by 0.3 for an early metal's d and 0.7 for a metal's p."}, "notes": ["Our DFT code projects the states on free atoms' orbitals, made orthogonal by Löwdin's method, and our own script averages over energy, so counts and shares are approximate.", "A shell's centre is the mean energy of the middle 80% of its filled states, over all its element's atoms, and its marks are the means around their 10% and 90% points. Its count includes its share of the bonds, so a formally empty shell has one too.", "Energies are from the valence-band top, and states are counted down to −12 eV. A shell may have gaps between its marks, so its centre is a mean and needn't be a level. Weight in a distant band can pull a mark far out, and the centre too.", "The shares of the highest filled and the lowest empty state are means over any states that are degenerate with them. Those within 0.3 eV can differ, since a flatter band nearby can outweigh that state.", "The rest of the states lies in shells that aren't named, such as most elements' outer s, or in no orbital, as between the atoms. Most metals' empty p shells aren't projected on, so their neighbours' counts and shares take in part of that weight.", "The remaining notes are on the crystal's structure and ground state.", "r²SCAN+rVV10 puts Cu's and Ag's filled d levels too high, so such a compound's gap is typically 0.6 to 1.1 eV too narrow, and can close."], "caution": "Some of these results are doubtful; see the notes after them.", "values": {"filled_shells": {"Ag 4d": {"electrons_per_atom": 9.8, "centre_eV": -2.87, "lower_mark_eV": -4.3, "upper_mark_eV": -1.5}, "H 1s": {"electrons_per_atom": 0.7, "centre_eV": -6.28, "lower_mark_eV": -10.3, "upper_mark_eV": -3.5}, "C 2p": {"electrons_per_atom": 2.9, "centre_eV": -5.21, "lower_mark_eV": -9.8, "upper_mark_eV": -1.6}, "O 2p": {"electrons_per_atom": 4.7, "centre_eV": -4.49, "lower_mark_eV": -9.1, "upper_mark_eV": -2.0}, "Cl 3p": {"electrons_per_atom": 1.4, "centre_eV": -9.06, "lower_mark_eV": -9.5, "upper_mark_eV": -7.1}}, "shares_within_0.3_eV_of_the_valence_band_top_percent": {"C 2p": 94, "Ag 4d": 3, "O 2p": 1, "the rest": 2}, "shares_within_0.3_eV_of_the_conduction_band_bottom_percent": {"C 2p": 91, "Ag 4d": 1, "H 1s": 1, "O 2p": 1, "the rest": 7}, "shares_of_the_highest_filled_state_percent": {"C 2p": 93, "Ag 4d": 3, "O 2p": 1, "the rest": 2}, "shares_of_the_lowest_empty_state_percent": {"C 2p": 90, "Ag 4d": 1, "O 2p": 1, "the rest": 8}}, "structure": {"cell": {"a": 7.929, "b": 8.729, "c": 10.233, "alpha": 108.53, "beta": 94.05, "gamma": 110.65}, "sites": [["Ag", "2i", 0.0858, 0.2518, 0.1389], ["H", "2i", 0.1018, 0.248, 0.5115], ["H", "2i", 0.0919, 0.5327, 0.7595], ["H", "2i", 0.1591, 0.4792, 0.407], ["H", "2i", 0.208, 0.9876, 0.5464], ["H", "2i", 0.2435, 0.5427, 0.0491], ["H", "2i", 0.3497, 0.3015, 0.9766], ["H", "2i", 0.3394, 0.7546, 0.296], ["H", "2i", 0.3596, 0.5269, 0.5984], ["H", "2i", 0.3528, 0.0643, 0.9604], ["H", "2i", 0.4582, 1.0012, 0.7159], ["H", "2i", 0.4521, 0.277, 0.5298], ["C", "2i", 0.0275, 0.3675, 0.3743], ["C", "2i", 0.0062, 0.7589, 0.5637], ["C", "2i", 0.1143, 0.6391, 0.7206], ["C", "2i", 0.1808, 0.8909, 0.5959], ["C", "2i", 0.2903, 0.7751, 0.7551], ["C", "2i", 0.3212, 0.8991, 0.6911], ["C", "2i", 0.3251, 0.5238, 0.1276], ["C", "2i", 0.382, 0.3837, 0.0872], ["C", "2i", 0.3846, 0.647, 0.2658], ["C", "2i", 0.4465, 0.5128, 0.6763], ["C", "2i", 0.4429, 0.7848, 0.854], ["C", "2i", 0.4722, 0.0717, 0.0248], ["C", "2i", 0.4999, 0.3717, 0.6374], ["C", "2i", 0.4973, 0.3618, 0.186], ["O", "2i", -0.0289, 0.9566, 0.1244], ["O", "2i", 0.0682, 0.2391, 0.7536], ["O", "2i", 0.1243, 0.7633, 0.0792], ["O", "2i", 0.2187, 1.0032, 0.2984], ["Cl", "2i", 0.0635, 0.8705, 0.1901]], "relaxed_in": "r²SCAN+rVV10", "starting_structure": "a measured one from the Crystallography Open Database"}, "ground_state": {"method": "r²SCAN+rVV10", "program": "our DFT code", "energy_above_hull_meV_per_atom": 490, "magnetic_order": "none"}, "notes_on_the_results": {"notes": ["What a shell has below the lowest energy that is counted, as in the 2s bands of N, O and F, is left out, so its count can be short. That limit may run through a band here, so the marks and centres of H 1s may depend on it.", "The remaining notes are on the crystal's structure and ground state.", "Its volume ends 6% smaller than in the measured structure from which it began. The calculation leaves out thermal and zero-point expansion."]}, "run_times": {"this_property": ["Our DFT code, r²SCAN+rVV10 single point with density of states (62 atoms, 48 k-points, 384-point k-mesh for the density of states): 2.8 min on 16 vCPUs (AMD EPYC)."]}}